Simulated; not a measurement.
{"formula": "Cs2CN2", "space_group": "Immm", "property": "band gap", "method": {"name": "HSE06, without phonons or spin–orbit coupling, but for the values that name the coupling", "program": "dft", "known_error": "In our tests on 150 semiconductors to which it gave 1 to 4 eV, HSE06 missed the measured gap by 0.3 eV on average, and was up to about 1 eV too narrow in ionic ones."}, "values": {"band_gap_eV": 3.41, "gap_type": "direct", "valence_top_at": "Γ", "conduction_bottom_at": "Γ", "least_direct_gap_eV": 3.41, "band_gap_with_spin_orbit_eV": 3.41}, "structure": {"cell": {"a": 4.789, "b": 7.072, "c": 8.084}, "sites": [["Cs", "4i", 0, 0, 0.2498], ["C", "2b", 0, 0.5, 0.5], ["N", "4h", 0, 0.3255, 0.5]], "relaxed_in": "r²SCAN+rVV10", "starting_structure": "a calculated one from the Alexandria database"}, "ground_state": {"method": "r²SCAN+rVV10", "program": "dft", "energy_above_hull_meV_per_atom": 15, "band_gap_eV": 2.59, "magnetic_order": "none"}, "notes_on_the_results": {"notes": ["Spin–orbit coupling doesn't change the gap in r²SCAN on this structure, and so is taken not to change HSE06's.", "The remaining notes are on the crystal's structure and ground state.", "The crystal lies 15 meV per atom above another structure of this formula, one built by analogy with a form of Rb₂CN₂, in space group C2/m."]}, "run_times": {"this_property": ["HSE06 single point with band energies (5 atoms, 75 k-points, bands at 4 k-points): 8 s on 16 vCPUs (AMD EPYC).", "r²SCAN single point, 2 runs (5 atoms): 4 s (75 k-points) and 5 s (288 k-points) on 4 vCPUs.", "r²SCAN single point with band energies, 2 runs (5 atoms, 75 k-points): 5 s (bands at 4 k-points) and 7 s (bands at 76 k-points) on 4 vCPUs.", "r²SCAN+SOC single point with band energies (5 atoms, 75 k-points, with a search for the band edges over many further k-points): 5 s on 16 vCPUs (Intel Xeon).", "Together these used 4.9 vCPU-minutes.", "Of these, the runs added for a study of the band edges with spin–orbit coupling (methods run: r²SCAN, r²SCAN+SOC) used 2.7 vCPU-minutes.", "A calculation may also rest on runs that weren't added for it."]}}